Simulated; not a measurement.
{"formula": "Sc4AuC2", "space_group": "Cmcm", "property": "electric field gradients and quadrupole couplings", "method": {"name": "r²SCAN", "program": "dft", "known_error": "These runs use the DFT code's usual PAW data, as the ground state did."}, "notes": ["The gradients are for atoms at rest. Vzz is the tensor's principal value of largest size. A coupling is the size of eQVzz/h, for the isotope's tabulated quadrupole moment Q (Stone, IAEA, INDC(NDS)-0833, 2021). A site's number counts its element's sites in the structure's order.", "Spin–orbit coupling is left out, which can move the gradients at and beside Au. In our tests it moved some heavy elements' by next to nothing, and Bi's in Bi₂Se₃ by over half.", "The gradients are those of the magnetic state, whose order, uneven filling of the orbitals or slight distortion can give a site a gradient or an asymmetry that the structure's symmetry forbids. Where it makes a site's atoms differ, the largest is given. An NQR line leaves out the hyperfine field of that order, which would split it.", "The remaining notes are on the crystal's structure and ground state.", "r²SCAN can give a metal moments that are too large, or that the real one lacks, and can choose the wrong order."], "caution": "Some of these results are doubtful; see the notes after them.", "structure": {"cell": {"a": 3.419, "b": 11.3, "c": 12.037}, "sites": [["Sc", "4a", 0, 0, 0], ["Sc", "4c", 0, 0.4236, 0.25], ["Sc", "8f", 0, 0.2613, 0.6012], ["Au", "4c", 0, 0.1136, 0.25], ["C", "8f", 0, 0.3652, 0.0618]], "relaxed_in": "r²SCAN", "starting_structure": "a calculated one from the Alexandria database"}, "values": {"sites": {"Sc1": {"Vzz_1e21_V_per_m2": 8.34, "asymmetry": 0.1, "isotope": "45Sc", "quadrupole_coupling_size_MHz": 44.4, "highest_NQR_line_MHz": 9.5}, "Sc2": {"Vzz_1e21_V_per_m2": -7.14, "asymmetry": 0.18, "isotope": "45Sc", "quadrupole_coupling_size_MHz": 38.0, "highest_NQR_line_MHz": 8.11}, "Sc3": {"Vzz_1e21_V_per_m2": -1.13, "asymmetry": 0.3, "isotope": "45Sc", "quadrupole_coupling_size_MHz": 6.0, "highest_NQR_line_MHz": 1.27}, "Au": {"Vzz_1e21_V_per_m2": -9.02, "asymmetry": 0.83, "Vzz_axis": "along c", "isotope": "197Au", "quadrupole_coupling_size_MHz": 119, "highest_NQR_line_MHz": 66.2}, "C": {"Vzz_1e21_V_per_m2": 0.43, "asymmetry": 0.9}}}, "ground_state": {"method": "r²SCAN", "program": "dft", "energy_above_hull_meV_per_atom": 72, "magnetic_order": "antiferromagnetic"}, "notes_on_the_results": {"notes": ["By Löwdin's projections in the DFT code, Au's d orbitals hold 9.60 electrons, and dxy + dx²−y² − (dxz + dyz)/2 − dz² is −0.01, with z along the axis of Vzz. These counts move charge from anions to cations, so they compare only between sites with like neighbours, and to about 0.03 electron. A positive imbalance makes Vzz more positive, but uneven p orbitals, which aren't counted, often outweigh it.", "The gradient at Au is less sure than the known error says. Those of linear gold(I) were 11 to 38% too small, and those of square-planar gold(III) up to 1.9 mm/s off, most of all where the measured one is near zero.", "At Sc1, Sc2, Sc3 and C, a coarser mesh of k-points may change the gradient by up to a quarter, or by 0.04 × 10²¹ V/m² where it is small.", "Where the asymmetry is near 1, Vzz's sign and axis say little."]}, "run_times": {"this_property": ["r²SCAN single point with electric field gradients (28 atoms, 264 k-points, spin-polarised): 2.4 min on 16 vCPUs (Intel Xeon).", "r²SCAN single point with electric field gradients on a coarser k-mesh as a check (28 atoms, 126 k-points, spin-polarised): 67 s on 16 vCPUs (Intel Xeon).", "r²SCAN single point (28 atoms, 240 k-points, spin-polarised): 3.1 min on 16 vCPUs (Intel Xeon).", "Together these used 1.8 vCPU-hours."]}}